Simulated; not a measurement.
{"formula": "MgZnMnSiO6", "space_group": "Cmce", "property": "relaxed structure and formation energy", "method": {"name": "r²SCAN+U (U = 1.7 eV on Mn)", "program": "dft", "known_error": "On oxides and halides with a U in our tests, it missed measured formation enthalpies by 0.03 eV per atom and volumes by 1% on average. Its competing phases and elements may have used any of our builds. Put on one zero, their energies agreed within 0.13 meV per atom in nine of ten, but about one magnetic run in fifty ended in another state."}, "notes": ["A learned potential took the relaxation's first steps, and DFT finished it. No distortion of lower symmetry was looked for, except any that an order of spins or orbitals brings, so the crystal may be unstable against one.", "The hull is built from a list of measured and predicted phases of these elements, in the same method. Most of those were relaxed by a learned potential and then loosely by DFT, which in a few left the potential's cell as it was.", "The energies of the metals with a U, and of O₂, F₂ and Cl₂, each have a shift that is fitted to measured formation enthalpies.", "A label such as O1 counts that element's sites, in the structure's order.", "In our tests on oxides, the gap in r²SCAN with a U missed measured ones by 0.5 eV on average, and was about as often too wide as too narrow.", "r²SCAN+U can choose the wrong magnetic order, or give one to a crystal that really has none."], "caution": "Some of these results are doubtful; see the notes after them.", "structure": {"cell": {"a": 5.898, "b": 8.234, "c": 17.515}, "sites": [["Mg", "8c", 0.25, 0.25, 0], ["Zn", "8e", 0.25, 0.1148, 0.25], ["Mn", "8f", 0, 0.0142, 0.5839], ["Si", "8f", 0, 0.1312, 0.8469], ["O", "8d", 0.2938, 0, 0], ["O", "8f", 0, 0.2244, 0.5767], ["O", "8f", 0, 0.2438, 0.4191], ["O", "8f", 0, 0.2585, 0.2698], ["O", "16g", 0.2302, 0.0166, 0.8445]], "relaxed_in": "r²SCAN+U (U = 1.7 eV on Mn)", "before_relaxation": {"source": "a calculated one from the Materials Project", "space_group": "Cmce", "cell": {"a": 5.981, "b": 8.397, "c": 17.999}, "sites": [["Mg", "8c", 0.25, 0.25, 0], ["Zn", "8e", 0.25, 0.0998, 0.25], ["Mn", "8f", 0, 0.0173, 0.5841], ["Si", "8f", 0, 0.1435, 0.8472], ["O", "8d", 0.2939, 0, 0], ["O", "8f", 0, 0.2285, 0.5748], ["O", "8f", 0, 0.2385, 0.4201], ["O", "8f", 0, 0.241, 0.2734], ["O", "16g", 0.2284, 0.0286, 0.8441]]}}, "values": {"formation_energy_eV_per_atom": -2.394, "energy_above_hull_meV_per_atom": 100, "band_gap_eV": 1.77, "gap_is_direct": false, "least_direct_gap_eV": 1.79, "density_g_per_cm3": 4.2, "volume_Å3_per_atom": 10.63, "magnetic_order": "ferromagnetic", "kind_of_order_is_decided_in_this_method": false, "net_moment_μB_per_formula_unit": 3.0, "dimensions_of_bonding": 3, "is_polar": false, "nearest_neighbours_Å": {"Si–O": 1.63, "Mn–O": 1.74, "Zn–O": 1.92, "Mg–O": 2.01}, "neighbours": {"Mg": "6 O (2 at 2.01, 2 at 2.05 and 2 at 2.07 Å) [MgO₆ octahedron, angles 79 to 101°]", "Zn": "4 O (2 at 1.92 and 2 at 1.98 Å) [ZnO₄ tetrahedron, angles 103 to 116°]", "Mn": "6 O at 1.74 to 2.13 Å [MnO₆ octahedron, uneven bonds, angles 79 to 103°]", "Si": "4 O (2 at 1.63 and 2 at 1.65 Å) [SiO₄ tetrahedron]", "O1": "2 Mn at 1.91 Å and 2 Mg at 2.07 Å", "O2": "1 Mn at 1.74 Å and 2 Mg at 2.01 Å", "O3": "1 Si at 1.63 Å, 2 Mg at 2.05 Å and 1 Mn at 2.13 Å", "O4": "1 Si at 1.63 Å and 2 Zn at 1.92 Å", "O5": "1 Si at 1.65 Å, 1 Zn at 1.98 Å and 1 Mn at 2.03 Å"}, "shortest_distances_of_other_pairs_Å": {"Mg–Mn": 2.85, "Mn–Mn": 2.95, "Mg–Mg": 2.95, "Zn–Zn": 2.95, "Zn–Si": 3.03, "Mg–Si": 3.21, "Mn–Si": 3.33, "Zn–Mn": 3.43}, "lowest_mixture_of_other_formulas": [{"formula": "MgSiO3", "space_group": "P2_1/c", "share_of_atoms": 0.5, "formation_energy_eV_per_atom": -3.158, "structure_is_from": "the Materials Project"}, {"formula": "Zn2Mn3O8", "space_group": "Pmn2_1", "share_of_atoms": 0.325, "formation_energy_eV_per_atom": -1.84, "structure_is_by_analogy": true}, {"formula": "Zn2MnO4", "space_group": "P4_322", "share_of_atoms": 0.175, "formation_energy_eV_per_atom": -1.81, "structure_is_by_analogy": true}], "energy_above_that_mixture_meV_per_atom": 100}, "notes_on_the_results": {"notes": ["Another state ties with parallel spins, which are shown by convention.", "Through its 6 O, Mg shares edges with 2 Mg and 4 Mn, and corners with 2 Mg (Mg–O–Mg 166°) and 2 Si. Through its 4 O, Zn shares corners with 2 Zn (Zn–O–Zn 100°), 2 Mn and 4 Si. Through its 6 O, Mn shares edges with 4 Mg and 1 Mn, and corners with 2 Zn and 3 Si. Through its 4 O, Si shares corners with 2 Mg, 4 Zn and 3 Mn.", "The formation energy is relative to hcp Mg, hcp Zn, Mn's fitted energy, diamond Si and O₂'s fitted energy.", "No other structure of this formula was found to lie lower.", "The magnetic order is undecided, since the lowest states are too close to rank with confidence.", "The gap depends on the order: in r²SCAN+U and on the same k-points, another state, with opposed spins and no net moment, has a gap that is 0.27 eV wider.", "Occupations of the d shells' natural orbitals, out of 1 for each spin, with U = 1.7 eV on Mn: Mn, majority 1.00 × 2, 0.99, 0.52, 0.48 and minority 0.33, 0.28, 0.16, 0.15, 0.09.", "The band gap is indirect, from a point near k = (0.69, 0, 0) to a point near k = (0.49, 0, 0). At their nearest, the two edges' k-points lie 0.21 Å⁻¹ apart. Both edges of the gap belong to the majority spin. The least direct gap within one spin lies at a point near k = (0.51, 0, 0). Here k is in the reciprocal axes of the conventional cell."]}, "run_times": {"relaxation_and_ground_state": ["The learned potential PET-OMat, first guess at the structure, which DFT may not use (40 atoms): 14 s on 4 vCPUs (Intel Xeon).", "r²SCAN+U single point, 15 runs (spin-polarised): from 8 s (80 atoms, 8 k-points, light settings) to 2.8 min (40 atoms, 128 k-points) on 16 vCPUs, summing to 9.0 min.", "r²SCAN+U single point, 4 runs (40 atoms, 16 k-points, light settings): from 16 s to 33 s (spin-polarised) on 4 vCPUs (Intel Xeon), summing to 1.9 min.", "r²SCAN+U relaxation (40 atoms, 24 k-points, spin-polarised, 7 steps): 36 s on 16 vCPUs (Intel Xeon).", "r²SCAN+U single point with band energies, 2 runs (40 atoms, 128 k-points, spin-polarised): 50 s (bands at 13 k-points) and 90 s (bands at 34 k-points) on 16 vCPUs (Intel Xeon).", "Together these used 3.3 vCPU-hours."]}}